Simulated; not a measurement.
{"material": "amorphous Lu₂O₃ on GaAs", "family": "amorphous insulators on silicon, germanium and other cubic channels", "design": {"channel": "GaAs", "host": "Lu", "guest": null, "share": 0.5, "nitrogen": 0}, "what": "one periodic stack of amorphous Lu₂O₃ and GaAs(001), with two interfaces", "formula": "Ga48Lu50As40O87", "method": "A stack is periodic, with two abrupt interfaces on GaAs(001), and has no native oxide, interlayer, hydrogen or fixed charge. Both of the channel's faces end in Ga. The insulator has just enough extra anions to take the electrons of the faces' cut bonds. The insulator was melted and quenched between the faces by the learned potential PET-MAD, with every mass set to 25 u, under restraints that keep the channel whole, its back bonds free of anions, the anions apart and the film unpolarised. Then r²SCAN relaxed it for up to about eight steps at one k-point, with the channel's inner planes held, and lined up the two sides by the potentials at their atoms. The insulator's edges are medians over 6 cells of the glass alone, which PET-MAD quenched and r²SCAN relaxed. They are from PBE0 with 1/ε∞ of exact exchange, in one snapshot of PET-MAD's zero-point and 300 K vibrations. The channel's edges are HSE06's at r²SCAN's lattice, with the valence edge raised as spin–orbit coupling raises r²SCAN's. The code is our DFT code, but for the channel's lattice and spin–orbit shift and the glass's ε∞, which are VASP's.", "check_against_measurements": {"summary": "This method failed its check, against internal photoemission from one group on 12 channels and photoemission from seven groups on silicon. Between channels, a change in the insulator's conduction edge over the channel's valence edge was 0.68 eV off (root mean square), where 0.5 was allowed and predicting no change gives 0.70. A change of insulator was 0.69 eV off for electrons, against 0.64, and 0.87 for holes, against 0.92. Without silica, both were about twice as far off as predicting no change. Against internal photoemission, the conduction edges of insulators other than silica lay 0.5 eV too low on silicon, on average, and 0.5 eV too high on germanium. Barriers for holes were 0.7 eV too high on average, and Al₂O₃'s and HfO₂'s on silicon 0.9 to 2.3 eV too high. Nine of the alloy channels weren't compared, SiGe among them. The channel's gap, which the barrier for electrons subtracts, is unchecked, as are the density, the permittivity and the bonds.", "properties": {}}, "caveats": ["The potential feels no long-range field, and it sets where the ions near the interface end up, and so the interface's dipole. Melting eight pairs again in r²SCAN moved their mean barriers by up to 0.7 eV, and the standard errors leave that out.", "A stack has a gap if r²SCAN gives it over 0.3 eV at its one k-point. The others are averaged in, and the mean is unsound if they are the majority.", "By our own rule, a cell is partly crystallised if its cations' strongest Bragg peak is over half a perfect crystal's. Glassy ones have 0.15 to 0.4 of it, and some lie between.", "The hybrid's gaps of these glasses can miss those of real films by about 2 eV either way. Silica's is 9.9 eV against a measured 8.9 (Afanas'ev and Stesmans, 2000)."], "this_stack": {"electron_barrier_ev": 1.983, "hole_barrier_ev": 2.28, "r2scan_gap_at_one_k_point_ev": 1.854}, "mean_of_all_stacks": {"electron_barrier_ev": 1.903, "hole_barrier_ev": 2.36, "percent_with_a_gap": 100.0}, "partly_crystallised": false, "strongest_bragg_peak_of_the_cations": 0.374, "mean_atom_of_the_channel_faces": {"bonds_to_insulator_anions": 2.062, "bonds_to_insulator_cations": 0.25, "bonds_along_the_face": 0.0, "share_with_under_four_bonds": 0.0}, "largest_force_left_ev_angstrom": 0.058, "quench_ps": 13.8, "structure_from_learned_potential": {"lattice_angstrom": [[11.336, 0.0, 0.0], [0.0, 11.336, 0.0], [0.0, 0.0, 31.065]], "sites_fractional": [["Ga", 0.9533, 0.9401, 0.4538], ["Ga", 0.2515, 0.2591, 0.4657], ["Ga", 0.0046, 0.4883, 0.466], ["Ga", 0.2074, 0.7392, 0.4574], ["Ga", 0.5236, 0.0427, 0.4501], ["Ga", 0.7686, 0.2228, 0.4589], ["Ga", 0.5315, 0.5244, 0.4576], ["Ga", 0.7452, 0.7329, 0.4394], ["As", 0.1187, 0.365, 0.4147], ["As", 0.3721, 0.1439, 0.411], ["As", 0.12, 0.8763, 0.4098], ["As", 0.3685, 0.6221, 0.4149], ["As", 0.6372, 0.3703, 0.4162], ["As", 0.8815, 0.1082, 0.4095], ["As", 0.611, 0.8751, 0.408], ["As", 0.8876, 0.6076, 0.4075], ["Ga", 1.0, 0.246, 0.365], ["Ga", 0.2552, 0.0069, 0.3657], ["Ga", 0.9982, 0.7445, 0.3635], ["Ga", 0.2441, 0.4931, 0.3666], ["Ga", 0.505, 0.2584, 0.3659], ["Ga", 0.7451, 0.9963, 0.3638], ["Ga", 0.492, 0.7466, 0.364], ["Ga", 0.7499, 0.4957, 0.3653], ["As", 0.125, 0.125, 0.3193], ["As", 0.375, 0.375, 0.3193], ["As", 0.125, 0.625, 0.3193], ["As", 0.375, 0.875, 0.3193], ["As", 0.625, 0.125, 0.3193], ["As", 0.875, 0.375, 0.3193], ["As", 0.625, 0.625, 0.3193], ["As", 0.875, 0.875, 0.3193], ["Ga", 0.0, 0.0, 0.2737], ["Ga", 0.25, 0.25, 0.2737], ["Ga", 0.0, 0.5, 0.2737], ["Ga", 0.25, 0.75, 0.2737], ["Ga", 0.5, 0.0, 0.2737], ["Ga", 0.75, 0.25, 0.2737], ["Ga", 0.5, 0.5, 0.2737], ["Ga", 0.75, 0.75, 0.2737], ["As", 0.125, 0.375, 0.2281], ["As", 0.375, 0.125, 0.2281], ["As", 0.125, 0.875, 0.2281], ["As", 0.375, 0.625, 0.2281], ["As", 0.625, 0.375, 0.2281], ["As", 0.875, 0.125, 0.2281], ["As", 0.625, 0.875, 0.2281], ["As", 0.875, 0.625, 0.2281], ["Ga", 0.0, 0.25, 0.1825], ["Ga", 0.25, 0.0, 0.1825], ["Ga", 0.0, 0.75, 0.1825], ["Ga", 0.25, 0.5, 0.1825], ["Ga", 0.5, 0.25, 0.1825], ["Ga", 0.75, 0.0, 0.1825], ["Ga", 0.5, 0.75, 0.1825], ["Ga", 0.75, 0.5, 0.1825], ["As", 0.125, 0.125, 0.1369], ["As", 0.375, 0.375, 0.1369], ["As", 0.125, 0.625, 0.1369], ["As", 0.375, 0.875, 0.1369], ["As", 0.625, 0.125, 0.1369], ["As", 0.875, 0.375, 0.1369], ["As", 0.625, 0.625, 0.1369], ["As", 0.875, 0.875, 0.1369], ["Ga", 0.001, 0.9988, 0.0899], ["Ga", 0.2497, 0.2509, 0.0896], ["Ga", 0.0038, 0.4947, 0.0918], ["Ga", 0.2403, 0.7608, 0.0895], ["Ga", 0.4955, 0.0048, 0.0926], ["Ga", 0.7478, 0.2513, 0.0931], ["Ga", 0.4979, 0.503, 0.0909], ["Ga", 0.7462, 0.7512, 0.0918], ["As", 0.1167, 0.3649, 0.0421], ["As", 0.3862, 0.1343, 0.0437], ["As", 0.1195, 0.8849, 0.0378], ["As", 0.3674, 0.6329, 0.0447], ["As", 0.6305, 0.3804, 0.0466], ["As", 0.8614, 0.1182, 0.0482], ["As", 0.6046, 0.8704, 0.0465], ["As", 0.8764, 0.6248, 0.0501], ["Ga", 0.9516, 0.2608, 0.0003], ["Ga", 0.2658, 0.0176, 0.9951], ["Ga", 0.0, 0.7233, 0.9986], ["Ga", 0.2213, 0.5238, 0.0036], ["Ga", 0.5392, 0.2398, 0.998], ["Ga", 0.7162, 0.0053, 0.0041], ["Ga", 0.4491, 0.7922, 0.9969], ["Ga", 0.7711, 0.4938, 0.0024], ["Lu", 0.1151, 0.0926, 0.6435], ["Lu", 0.2518, 0.657, 0.8215], ["Lu", 0.5481, 0.3018, 0.759], ["O", 0.6515, 0.7597, 0.8706], ["Lu", 0.7518, 0.5155, 0.7395], ["O", 0.7803, 0.8329, 0.6332], ["O", 0.851, 0.2213, 0.5123], ["O", 0.6406, 0.808, 0.5331], ["O", 0.283, 0.5099, 0.5769], ["Lu", 0.1007, 0.5472, 0.7369], ["O", 0.1219, 0.2687, 0.7658], ["O", 0.751, 0.9326, 0.9521], ["O", 0.9225, 0.1866, 0.8647], ["O", 0.6471, 0.1193, 0.4768], ["O", 0.1625, 0.9188, 0.6714], ["O", 0.957, 0.1389, 0.68], ["O", 0.2469, 0.1806, 0.6795], ["O", 0.5132, 0.7231, 0.9495], ["O", 0.2398, 0.1239, 0.9503], ["O", 0.0343, 0.2239, 0.5881], ["O", 0.5042, 0.1769, 0.5577], ["Lu", 0.5573, 0.33, 0.8793], ["Lu", 0.819, 0.0518, 0.6321], ["Lu", 0.777, 0.6417, 0.6269], ["O", 0.2268, 0.4983, 0.8553], ["Lu", 0.8685, 0.0413, 0.734], ["O", 0.3731, 0.2619, 0.7695], ["Lu", 0.8209, 0.8617, 0.5398], ["O", 0.6423, 0.1377, 0.7638], ["O", 0.4923, 0.7029, 0.6893], ["Lu", 0.2398, 0.8175, 0.5767], ["Lu", 0.6742, 0.3426, 0.6453], ["O", 0.1039, 0.9524, 0.9014], ["O", 0.486, 0.327, 0.9512], ["O", 0.7287, 0.2804, 0.8991], ["O", 0.0874, 0.6835, 0.6885], ["O", 0.7466, 0.608, 0.7997], ["O", 0.9762, 0.9801, 0.6061], ["O", 0.0815, 0.7205, 0.5953], ["O", 0.378, 0.2932, 0.8694], ["O", 0.509, 0.416, 0.6205], ["O", 0.6066, 0.6645, 0.6014], ["O", 0.2996, 0.4854, 0.9517], ["O", 0.8635, 0.0071, 0.8003], ["O", 0.5341, 0.5105, 0.8873], ["Lu", 0.6922, 0.5584, 0.537], ["Lu", 0.4747, 0.807, 0.5069], ["O", 0.9563, 0.5175, 0.8783], ["O", 0.2966, 0.7683, 0.7418], ["Lu", 0.7047, 0.751, 0.9354], ["O", 0.6354, 0.3365, 0.8174], ["O", 0.6517, 0.6316, 0.4719], ["Lu", 0.3689, 0.3146, 0.658], ["O", 0.9859, 0.9414, 0.5117], ["Lu", 0.0087, 0.6038, 0.5465], ["Lu", 0.4072, 0.5823, 0.7355], ["Lu", 0.9027, 0.3502, 0.907], ["O", 0.4223, 0.886, 0.5684], ["Lu", 0.028, 0.1397, 0.8065], ["Lu", 0.4983, 0.5332, 0.9515], ["O", 0.4829, 0.5475, 0.5168], ["Lu", 0.9988, 0.8025, 0.8967], ["O", 0.2875, 0.7438, 0.5121], ["Lu", 0.1048, 0.8387, 0.7419], ["O", 0.9066, 0.7454, 0.9505], ["O", 0.8839, 0.488, 0.5108], ["O", 0.7682, 0.2217, 0.606], ["O", 0.328, 0.4999, 0.6742], ["Lu", 0.2529, 0.339, 0.817], ["Lu", 0.2828, 0.5381, 0.5095], ["Lu", 0.2695, 0.8701, 0.9006], ["Lu", 0.4671, 0.3613, 0.555], ["O", 0.0857, 0.4332, 0.6831], ["O", 0.3173, 0.2598, 0.595], ["Lu", 0.5925, 0.6148, 0.8357], ["O", 0.2018, 0.0042, 0.5804], ["O", 0.1064, 0.3382, 0.9205], ["Lu", 0.6672, 0.8139, 0.6998], ["Lu", 0.1293, 0.529, 0.9104], ["O", 0.4453, 0.6645, 0.7989], ["Lu", 0.5952, 0.8653, 0.5985], ["O", 0.115, 0.4342, 0.5112], ["O", 0.0336, 0.47, 0.5925], ["O", 0.3903, 0.9917, 0.7352], ["O", 0.3267, 0.8483, 0.8385], ["O", 0.8903, 0.7825, 0.8456], ["Lu", 0.0554, 0.0793, 0.5457], ["Lu", 0.756, 0.1792, 0.8186], ["Lu", 0.0852, 0.1405, 0.9071], ["O", 0.4278, 0.9806, 0.4921], ["Lu", 0.7647, 0.1042, 0.9187], ["O", 0.7555, 0.6487, 0.6939], ["O", 0.3437, 0.8913, 0.9674], ["Lu", 0.0005, 0.825, 0.6502], ["O", 0.1997, 0.1694, 0.5133], ["O", 0.8434, 0.6832, 0.5605], ["O", 0.0823, 0.6908, 0.7881], ["O", 0.1684, 0.1859, 0.8483], ["O", 0.6522, 0.3689, 0.5377], ["O", 0.8322, 0.8384, 0.4709], ["Lu", 0.3559, 0.0769, 0.548], ["Lu", 0.253, 0.1342, 0.7441], ["Lu", 0.4468, 0.5967, 0.6309], ["O", 0.1649, 0.7169, 0.8885], ["O", 0.8766, 0.3925, 0.9761], ["O", 0.6918, 0.0395, 0.8608], ["O", 0.5314, 0.2395, 0.6849], ["O", 0.7856, 0.3673, 0.698], ["O", 0.7213, 0.0002, 0.5743], ["Lu", 0.8834, 0.3486, 0.5671], ["O", 0.9343, 0.176, 0.949], ["Lu", 0.9659, 0.314, 0.7169], ["O", 0.771, 0.4686, 0.6028], ["Lu", 0.3002, 0.3002, 0.929], ["Lu", 0.7385, 0.8844, 0.8247], ["Lu", 0.1572, 0.5639, 0.6387], ["Lu", 0.9237, 0.6089, 0.8193], ["Lu", 0.1696, 0.3422, 0.5665], ["O", 0.8864, 0.2147, 0.768], ["O", 0.1013, 0.6336, 0.4824], ["O", 0.9376, 0.4883, 0.761], ["O", 0.6206, 0.8626, 0.7655], ["Lu", 0.6806, 0.1679, 0.5442], ["O", 0.2591, 0.5135, 0.7711], ["O", 0.9352, 0.8735, 0.7127], ["O", 0.3447, 0.3591, 0.4987], ["Lu", 0.3523, 0.8478, 0.6815], ["O", 0.5625, 0.4796, 0.7391], ["O", 0.1091, 0.6165, 0.9764], ["O", 0.5257, 0.9209, 0.6613], ["Lu", 0.4308, 0.854, 0.7829], ["O", 0.6425, 0.1316, 0.975], ["O", 0.1128, 0.0147, 0.7641], ["O", 0.7273, 0.0099, 0.6907], ["O", 0.3085, 0.7255, 0.6291], ["Lu", 0.5554, 0.065, 0.7102], ["O", 0.6869, 0.5679, 0.9606]]}, "structure_after_r2scan": {"lattice_angstrom": [[11.336, 0.0, 0.0], [0.0, 11.336, 0.0], [0.0, 0.0, 31.065]], "sites_fractional": [["Ga", 0.9539, 0.9511, 0.4524], ["Ga", 0.2643, 0.2586, 0.4664], ["Ga", 0.0101, 0.4911, 0.4664], ["Ga", 0.2128, 0.7439, 0.4575], ["Ga", 0.5318, 0.0333, 0.4479], ["Ga", 0.7615, 0.2286, 0.457], ["Ga", 0.531, 0.5275, 0.4582], ["Ga", 0.7504, 0.7367, 0.4398], ["As", 0.1234, 0.3634, 0.416], ["As", 0.3782, 0.141, 0.4113], ["As", 0.1211, 0.8798, 0.41], ["As", 0.3694, 0.6251, 0.4141], ["As", 0.6354, 0.3752, 0.4159], ["As", 0.8788, 0.1145, 0.4084], ["As", 0.6201, 0.8753, 0.4051], ["As", 0.8904, 0.6081, 0.4081], ["Ga", 0.0026, 0.248, 0.3653], ["Ga", 0.2562, 0.0077, 0.3662], ["Ga", 0.0002, 0.7463, 0.3642], ["Ga", 0.2451, 0.4932, 0.3672], ["Ga", 0.5056, 0.259, 0.3659], ["Ga", 0.7493, 0.9994, 0.3624], ["Ga", 0.4933, 0.7474, 0.3639], ["Ga", 0.7516, 0.498, 0.3652], ["As", 0.125, 0.125, 0.3193], ["As", 0.375, 0.375, 0.3193], ["As", 0.125, 0.625, 0.3193], ["As", 0.375, 0.875, 0.3193], ["As", 0.625, 0.125, 0.3193], ["As", 0.875, 0.375, 0.3193], ["As", 0.625, 0.625, 0.3193], ["As", 0.875, 0.875, 0.3193], ["Ga", 0.0, 0.0, 0.2737], ["Ga", 0.25, 0.25, 0.2737], ["Ga", 0.0, 0.5, 0.2737], ["Ga", 0.25, 0.75, 0.2737], ["Ga", 0.5, 0.0, 0.2737], ["Ga", 0.75, 0.25, 0.2737], ["Ga", 0.5, 0.5, 0.2737], ["Ga", 0.75, 0.75, 0.2737], ["As", 0.125, 0.375, 0.2281], ["As", 0.375, 0.125, 0.2281], ["As", 0.125, 0.875, 0.2281], ["As", 0.375, 0.625, 0.2281], ["As", 0.625, 0.375, 0.2281], ["As", 0.875, 0.125, 0.2281], ["As", 0.625, 0.875, 0.2281], ["As", 0.875, 0.625, 0.2281], ["Ga", 0.0, 0.25, 0.1825], ["Ga", 0.25, 0.0, 0.1825], ["Ga", 0.0, 0.75, 0.1825], ["Ga", 0.25, 0.5, 0.1825], ["Ga", 0.5, 0.25, 0.1825], ["Ga", 0.75, 0.0, 0.1825], ["Ga", 0.5, 0.75, 0.1825], ["Ga", 0.75, 0.5, 0.1825], ["As", 0.125, 0.125, 0.1369], ["As", 0.375, 0.375, 0.1369], ["As", 0.125, 0.625, 0.1369], ["As", 0.375, 0.875, 0.1369], ["As", 0.625, 0.125, 0.1369], ["As", 0.875, 0.375, 0.1369], ["As", 0.625, 0.625, 0.1369], ["As", 0.875, 0.875, 0.1369], ["Ga", 0.0024, 0.9976, 0.0897], ["Ga", 0.2508, 0.2505, 0.0898], ["Ga", 0.0048, 0.4948, 0.0918], ["Ga", 0.2416, 0.7606, 0.0892], ["Ga", 0.4956, 0.0044, 0.0925], ["Ga", 0.7491, 0.2502, 0.0934], ["Ga", 0.4992, 0.5027, 0.0908], ["Ga", 0.7477, 0.7501, 0.0917], ["As", 0.1194, 0.3655, 0.0425], ["As", 0.3903, 0.138, 0.044], ["As", 0.1225, 0.885, 0.0372], ["As", 0.3721, 0.6338, 0.0452], ["As", 0.6345, 0.381, 0.0474], ["As", 0.8644, 0.1191, 0.0488], ["As", 0.6062, 0.8685, 0.0473], ["As", 0.8808, 0.6265, 0.0498], ["Ga", 0.9579, 0.26, 0.0009], ["Ga", 0.2721, 0.0185, 0.996], ["Ga", 0.0066, 0.7216, 0.9977], ["Ga", 0.2284, 0.5219, 0.0045], ["Ga", 0.5454, 0.2421, 0.998], ["Ga", 0.718, 0.0068, 0.0067], ["Ga", 0.4553, 0.7902, 0.9965], ["Ga", 0.7773, 0.4917, 0.0033], ["Lu", 0.1417, 0.0865, 0.6466], ["Lu", 0.2781, 0.6546, 0.8234], ["Lu", 0.576, 0.2971, 0.7583], ["O", 0.683, 0.7603, 0.8716], ["Lu", 0.7796, 0.5146, 0.7375], ["O", 0.8084, 0.8341, 0.632], ["O", 0.8424, 0.2342, 0.5091], ["O", 0.6584, 0.806, 0.5332], ["O", 0.2839, 0.5237, 0.5762], ["Lu", 0.1354, 0.5452, 0.7365], ["O", 0.1495, 0.2643, 0.7655], ["O", 0.7566, 0.9322, 0.9558], ["O", 0.9421, 0.1907, 0.8645], ["O", 0.6454, 0.1205, 0.4761], ["O", 0.1818, 0.9199, 0.6758], ["O", 0.9791, 0.1386, 0.6804], ["O", 0.2753, 0.173, 0.6812], ["O", 0.5174, 0.7261, 0.9478], ["O", 0.2529, 0.1226, 0.9501], ["O", 0.0374, 0.2241, 0.5831], ["O", 0.5038, 0.1766, 0.5575], ["Lu", 0.5755, 0.3296, 0.8794], ["Lu", 0.8428, 0.0582, 0.6297], ["Lu", 0.7977, 0.6428, 0.6258], ["O", 0.2513, 0.4946, 0.8578], ["Lu", 0.8702, 0.0523, 0.7339], ["O", 0.402, 0.2564, 0.7709], ["Lu", 0.8355, 0.8641, 0.5397], ["O", 0.6777, 0.133, 0.759], ["O", 0.516, 0.7054, 0.6923], ["Lu", 0.2584, 0.811, 0.5782], ["Lu", 0.6895, 0.3472, 0.645], ["O", 0.116, 0.9505, 0.9002], ["O", 0.4964, 0.3287, 0.9508], ["O", 0.7442, 0.2765, 0.9005], ["O", 0.1042, 0.6845, 0.6896], ["O", 0.7726, 0.5934, 0.8002], ["O", 0.0027, 0.9808, 0.6073], ["O", 0.0942, 0.7222, 0.5967], ["O", 0.3994, 0.2878, 0.8688], ["O", 0.5209, 0.4222, 0.6219], ["O", 0.6246, 0.6708, 0.6036], ["O", 0.3098, 0.4825, 0.9535], ["O", 0.89, 0.0101, 0.7998], ["O", 0.555, 0.5111, 0.8869], ["Lu", 0.7041, 0.5593, 0.5365], ["Lu", 0.4941, 0.7838, 0.5066], ["O", 0.9744, 0.5181, 0.8789], ["O", 0.3186, 0.7669, 0.7453], ["Lu", 0.7149, 0.7536, 0.9379], ["O", 0.6559, 0.3282, 0.8179], ["O", 0.6486, 0.6404, 0.4714], ["Lu", 0.381, 0.3234, 0.6618], ["O", 0.986, 0.9625, 0.51], ["Lu", 0.0219, 0.6055, 0.5474], ["Lu", 0.4369, 0.5807, 0.7379], ["Lu", 0.9188, 0.3507, 0.9076], ["O", 0.4411, 0.8745, 0.5673], ["Lu", 0.0535, 0.1387, 0.8064], ["Lu", 0.5064, 0.5349, 0.9503], ["O", 0.485, 0.56, 0.517], ["Lu", 0.0156, 0.7974, 0.8955], ["O", 0.2931, 0.7469, 0.5117], ["Lu", 0.1205, 0.8395, 0.7455], ["O", 0.9151, 0.745, 0.9491], ["O", 0.8894, 0.493, 0.5109], ["O", 0.7773, 0.2254, 0.6045], ["O", 0.3464, 0.5101, 0.6782], ["Lu", 0.2776, 0.338, 0.8171], ["Lu", 0.2853, 0.5423, 0.5091], ["Lu", 0.2856, 0.8726, 0.9016], ["Lu", 0.4687, 0.364, 0.5568], ["O", 0.1156, 0.4295, 0.6823], ["O", 0.3226, 0.2837, 0.5998], ["Lu", 0.6217, 0.6161, 0.837], ["O", 0.2291, 0.9998, 0.5824], ["O", 0.1164, 0.3381, 0.9229], ["Lu", 0.6867, 0.8132, 0.6999], ["Lu", 0.1465, 0.5281, 0.9111], ["O", 0.4738, 0.6639, 0.8005], ["Lu", 0.6119, 0.868, 0.5981], ["O", 0.1193, 0.4346, 0.5116], ["O", 0.0408, 0.4722, 0.5939], ["O", 0.4202, 0.9893, 0.7363], ["O", 0.356, 0.8443, 0.8415], ["O", 0.9199, 0.7781, 0.8408], ["Lu", 0.0811, 0.0729, 0.5481], ["Lu", 0.7818, 0.1794, 0.8205], ["Lu", 0.0958, 0.1381, 0.9078], ["O", 0.4422, 0.9587, 0.4886], ["Lu", 0.7762, 0.1013, 0.9215], ["O", 0.7791, 0.6516, 0.6935], ["O", 0.3499, 0.8918, 0.9693], ["Lu", 0.0138, 0.8269, 0.6531], ["O", 0.2233, 0.1608, 0.513], ["O", 0.8575, 0.6848, 0.5595], ["O", 0.1112, 0.6839, 0.789], ["O", 0.1863, 0.1923, 0.8515], ["O", 0.6505, 0.3736, 0.5372], ["O", 0.8409, 0.8418, 0.47], ["Lu", 0.3763, 0.057, 0.5422], ["Lu", 0.2824, 0.1285, 0.7459], ["Lu", 0.4676, 0.6032, 0.6343], ["O", 0.1852, 0.7159, 0.8893], ["O", 0.8821, 0.3907, 0.9767], ["O", 0.7187, 0.0358, 0.8614], ["O", 0.5501, 0.2438, 0.6844], ["O", 0.8112, 0.3676, 0.6956], ["O", 0.7356, 0.004, 0.5736], ["Lu", 0.8914, 0.3495, 0.5643], ["O", 0.9446, 0.1726, 0.9503], ["Lu", 0.9923, 0.3137, 0.7165], ["O", 0.7801, 0.4713, 0.6004], ["Lu", 0.3117, 0.2972, 0.9269], ["Lu", 0.7681, 0.8838, 0.824], ["Lu", 0.174, 0.568, 0.6384], ["Lu", 0.9506, 0.6012, 0.818], ["Lu", 0.1739, 0.3472, 0.5683], ["O", 0.9106, 0.2196, 0.7686], ["O", 0.1071, 0.6362, 0.4819], ["O", 0.9679, 0.4868, 0.7586], ["O", 0.6494, 0.8565, 0.7668], ["Lu", 0.6835, 0.1712, 0.5435], ["O", 0.2901, 0.5089, 0.7737], ["O", 0.9528, 0.883, 0.7155], ["O", 0.353, 0.3653, 0.498], ["Lu", 0.3693, 0.8477, 0.6849], ["O", 0.5905, 0.4746, 0.7373], ["O", 0.1174, 0.6156, 0.9769], ["O", 0.5392, 0.9193, 0.6605], ["Lu", 0.4564, 0.8531, 0.785], ["O", 0.6467, 0.1311, 0.9762], ["O", 0.1536, 0.0075, 0.7711], ["O", 0.7433, 0.0098, 0.6853], ["O", 0.3249, 0.7262, 0.6321], ["Lu", 0.574, 0.0677, 0.7056], ["O", 0.6909, 0.573, 0.9642]]}, "definitions": "The barrier for holes is the channel's valence edge less the insulator's, and that for electrons is the insulator's conduction edge less the channel's. By our own rule, the glass's valence edge passes over one filled level for every 20 anions, which in oxides usually puts it 0.2 to 0.7 eV under the highest, and with nitrogen can put it further. Its conduction edge passes over up to as many empty levels that are spread over fewer than ten atoms.", "run_times": ["r²SCAN and HSE06 on the channel's crystal in our DFT code (8 atoms): 46 s on 16 vCPUs (Intel Xeon).", "melt, quench and vibrations of the glass with PET-MAD, 6 runs (100 atoms): 776 to 1,995 s each on 4 vCPUs (AMD EPYC, Intel Xeon).", "r²SCAN relaxation of the glass in our DFT code, 6 runs (100 atoms): 135 to 831 s each on 16 vCPUs (AMD EPYC).", "levels of the glass in our DFT code, once with HSE06 and twice with dielectric-dependent PBE0, 6 runs (100 atoms): 531 to 915 s each on 16 vCPUs (AMD EPYC, Intel Xeon).", "melt and quench of the insulator on the channel with PET-MAD, 10 runs (225 atoms): 947 to 2,657 s each on 16 vCPUs (AMD EPYC).", "r²SCAN relaxation of the stack in our DFT code, 10 runs (225 atoms): 284 to 628 s each on 16 vCPUs (AMD EPYC, Intel Xeon)."]}